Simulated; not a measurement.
{"material": "amorphous La₀.₆Mg₀.₄O₁.₃ on 4H-SiC", "family": "amorphous insulators on GaN and silicon carbide", "design": {"channel": "4H-SiC", "host": "La", "guest": "Mg", "share": 0.4, "nitrogen": 0}, "what": "one periodic stack of amorphous La₀.₆Mg₀.₄O₁.₃ and 4H-SiC(0001), with two interfaces", "formula": "La24Mg16C120H24O64Si120", "method": "Quenched from the melt with the learned potential PET-MAD, and partly relaxed in r²SCAN with the channel's inner planes held. The barriers use this stack's line-up, HSE06 edges for the channel, and dielectric-dependent PBE0 edges for the vibrating glass. The channel is two mirrored halves, whose backs are capped with hydrogen and face each other across a gap.", "check_against_measurements": {"summary": "Barriers for holes were compared with 18 photoemission values from three groups, mostly of simple oxides on GaN. A change of insulator within one group's values was 0.63 eV off, against 1.03 eV for predicting no change, but among the metal oxides alone it was hardly better than predicting no change. Barriers for electrons failed the same check (1.6 eV off, no better than no change), and oxynitrides, the interface's own dipole and the other properties are unchecked.", "properties": {"barrier for holes": {"bar": "missed, with an error in a change of 0.63 eV, where 0.5 was allowed and predicting no change gives 1.03", "least_change_taken_as_resolved": "0.65 eV"}}, "failed": {"barrier for electrons": "an error in a change of 1.63 eV, against a bar of 0.50 and 1.60 for predicting no change"}}, "known_limit": "Against 12 measured cases on GaN and SiC, ten of this method's conduction edges were within about 0.8 eV, as often high as low. MgO's was about 3 eV too low, and that of an oxide of Al and Ti 1.5 eV too high. So a change in the barrier for electrons between insulators was no better than predicting none.", "caveats": ["By our own rule, a cell is partly crystallised if its cations' strongest Bragg peak is over half a perfect crystal's. Glassy ones have 0.15 to 0.4 of it, and some lie between.", "The hybrid's gaps of these glasses can miss those of real films by about 2 eV either way. Silica's is 9.9 eV against a measured 8.9 (Afanas'ev and Stesmans, 2000), and MgO's barriers on GaN are 2.3 eV for holes and 0.1 for electrons, against a measured 1.2 and 2.8 (Supardan and colleagues, 2019)."], "quench_ps": 13.8, "partly_crystallised": false, "strongest_bragg_peak_of_the_cations": 0.232, "barriers_ev": {"electrons": -0.445, "holes": 2.626}, "r2scan_gap_at_one_k_point_ev": 1.798, "largest_force_left_ev_angstrom": 0.089, "structure_from_learned_potential": {"lattice_angstrom": [[9.228, 5.328, 0.0], [-9.228, 5.328, 0.0], [0.0, 0.0, 46.525]], "sites_fractional": [["Si", 0.0015, 0.4975, 0.5876], ["Si", 0.1666, 0.8332, 0.5903], ["Si", 0.0017, 0.9995, 0.5899], ["Si", 0.1672, 0.3339, 0.5893], ["Si", 0.3408, 0.6696, 0.5874], ["Si", 0.3323, 0.1667, 0.5894], ["Si", 0.5017, 0.5043, 0.5879], ["Si", 0.6668, 0.8375, 0.5901], ["Si", 0.4973, 0.0019, 0.5886], ["Si", 0.6644, 0.3329, 0.5899], ["Si", 0.8338, 0.6657, 0.5891], ["Si", 0.8301, 0.165, 0.5903], ["C", 0.1691, 0.6677, 0.5759], ["C", 0.3301, 0.9998, 0.5756], ["C", 0.1666, 0.1668, 0.576], ["C", 0.3334, 0.4998, 0.5746], ["C", 0.5031, 0.8378, 0.5749], ["C", 0.4997, 0.3339, 0.5758], ["C", 0.6693, 0.6709, 0.5758], ["C", 0.8349, 0.0011, 0.5764], ["C", 0.666, 0.168, 0.5759], ["C", 0.833, 0.4984, 0.5758], ["C", 0.0007, 0.8325, 0.576], ["C", 0.9987, 0.3301, 0.5756], ["Si", 0.1671, 0.6673, 0.535], ["Si", 0.3323, 0.9997, 0.535], ["Si", 0.1665, 0.1666, 0.5352], ["Si", 0.333, 0.4996, 0.5346], ["Si", 0.501, 0.8343, 0.5347], ["Si", 0.4998, 0.3331, 0.5351], ["Si", 0.6674, 0.668, 0.5351], ["Si", 0.8336, 0.0002, 0.5355], ["Si", 0.6668, 0.1671, 0.5352], ["Si", 0.8329, 0.4995, 0.535], ["Si", 0.0002, 0.8333, 0.5352], ["Si", 0.9995, 0.3322, 0.535], ["C", 0.1667, 0.5, 0.5215], ["C", 0.3333, 0.8333, 0.5215], ["C", 0.1667, 1.0, 0.5215], ["C", 0.3333, 0.3333, 0.5215], ["C", 0.5, 0.6667, 0.5215], ["C", 0.5, 0.1667, 0.5215], ["C", 0.6667, 0.5, 0.5215], ["C", 0.8333, 0.8333, 0.5215], ["C", 0.6667, 1.0, 0.5215], ["C", 0.8333, 0.3333, 0.5215], ["C", 0.0, 0.6667, 0.5215], ["C", 0.0, 0.1667, 0.5215], ["Si", 0.1667, 0.5, 0.4808], ["Si", 0.3333, 0.8333, 0.4808], ["Si", 0.1667, 1.0, 0.4808], ["Si", 0.3333, 0.3333, 0.4808], ["Si", 0.5, 0.6667, 0.4808], ["Si", 0.5, 0.1667, 0.4808], ["Si", 0.6667, 0.5, 0.4808], ["Si", 0.8333, 0.8333, 0.4808], ["Si", 0.6667, 1.0, 0.4808], ["Si", 0.8333, 0.3333, 0.4808], ["Si", 0.0, 0.6667, 0.4808], ["Si", 0.0, 0.1667, 0.4808], ["C", 0.1667, 0.6667, 0.4672], ["C", 0.3333, 0.0, 0.4672], ["C", 0.1667, 0.1667, 0.4672], ["C", 0.3333, 0.5, 0.4672], ["C", 0.5, 0.8333, 0.4672], ["C", 0.5, 0.3333, 0.4672], ["C", 0.6667, 0.6667, 0.4672], ["C", 0.8333, 0.0, 0.4672], ["C", 0.6667, 0.1667, 0.4672], ["C", 0.8333, 0.5, 0.4672], ["C", 0.0, 0.8333, 0.4672], ["C", 0.0, 0.3333, 0.4672], ["Si", 0.1667, 0.6667, 0.4267], ["Si", 0.3333, 0.0, 0.4267], ["Si", 0.1667, 0.1667, 0.4267], ["Si", 0.3333, 0.5, 0.4267], ["Si", 0.5, 0.8333, 0.4267], ["Si", 0.5, 0.3333, 0.4267], ["Si", 0.6667, 0.6667, 0.4267], ["Si", 0.8333, 0.0, 0.4267], ["Si", 0.6667, 0.1667, 0.4267], ["Si", 0.8333, 0.5, 0.4267], ["Si", 0.0, 0.8333, 0.4267], ["Si", 0.0, 0.3333, 0.4267], ["C", 1.0, 0.5, 0.4133], ["C", 0.1667, 0.8333, 0.4133], ["C", 0.0, 0.0, 0.4133], ["C", 0.1667, 0.3333, 0.4133], ["C", 0.3333, 0.6667, 0.4133], ["C", 0.3333, 0.1667, 0.4133], ["C", 0.5, 0.5, 0.4133], ["C", 0.6667, 0.8333, 0.4133], ["C", 0.5, 1.0, 0.4133], ["C", 0.6667, 0.3333, 0.4133], ["C", 0.8333, 0.6667, 0.4133], ["C", 0.8333, 0.1667, 0.4133], ["Si", 1.0, 0.5, 0.3725], ["Si", 0.1667, 0.8333, 0.3725], ["Si", 0.0, 0.0, 0.3725], ["Si", 0.1667, 0.3333, 0.3725], ["Si", 0.3333, 0.6667, 0.3725], ["Si", 0.3333, 0.1667, 0.3725], ["Si", 0.5, 0.5, 0.3725], ["Si", 0.6667, 0.8333, 0.3725], ["Si", 0.5, 1.0, 0.3725], ["Si", 0.6667, 0.3333, 0.3725], ["Si", 0.8333, 0.6667, 0.3725], ["Si", 0.8333, 0.1667, 0.3725], ["C", 0.1667, 0.6667, 0.359], ["C", 0.3333, 0.0, 0.359], ["C", 0.1667, 0.1667, 0.359], ["C", 0.3333, 0.5, 0.359], ["C", 0.5, 0.8333, 0.359], ["C", 0.5, 0.3333, 0.359], ["C", 0.6667, 0.6667, 0.359], ["C", 0.8333, 0.0, 0.359], ["C", 0.6667, 0.1667, 0.359], ["C", 0.8333, 0.5, 0.359], ["C", 0.0, 0.8333, 0.359], ["C", 0.0, 0.3333, 0.359], ["H", 0.1667, 0.6667, 0.336], ["H", 0.3333, 0.0, 0.336], ["H", 0.1667, 0.1667, 0.336], ["H", 0.3333, 0.5, 0.336], ["H", 0.5, 0.8333, 0.336], ["H", 0.5, 0.3333, 0.336], ["H", 0.6667, 0.6667, 0.336], ["H", 0.8333, 0.0, 0.336], ["H", 0.6667, 0.1667, 0.336], ["H", 0.8333, 0.5, 0.336], ["H", 0.0, 0.8333, 0.336], ["H", 0.0, 0.3333, 0.336], ["Si", 0.9914, 0.4905, 0.9998], ["Si", 0.1663, 0.8359, 0.0008], ["Si", 0.9984, 0.9972, 0.9998], ["Si", 0.1717, 0.3372, 0.9993], ["Si", 0.329, 0.6684, 0.9979], ["Si", 0.3325, 0.1721, 0.0002], ["Si", 0.5033, 0.5096, 0.9998], ["Si", 0.6689, 0.8352, 0.9995], ["Si", 0.5036, 0.0037, 0.9989], ["Si", 0.6598, 0.3387, 0.0005], ["Si", 0.8388, 0.6638, 0.0007], ["Si", 0.8355, 0.166, 0.0004], ["C", 0.1614, 0.6643, 0.0124], ["C", 0.3361, 0.0039, 0.0129], ["C", 0.1646, 0.1666, 0.0131], ["C", 0.3344, 0.5056, 0.0129], ["C", 0.4993, 0.8342, 0.0121], ["C", 0.4955, 0.338, 0.0141], ["C", 0.6723, 0.6705, 0.0132], ["C", 0.8334, 0.9995, 0.0137], ["C", 0.6678, 0.1706, 0.0125], ["C", 0.8308, 0.4965, 0.0145], ["C", 0.0008, 0.8341, 0.0141], ["C", 0.0022, 0.3318, 0.0135], ["Si", 0.1657, 0.6658, 0.0536], ["Si", 0.3341, 0.0009, 0.0539], ["Si", 0.1662, 0.1667, 0.0539], ["Si", 0.3334, 0.5012, 0.0537], ["Si", 0.4997, 0.8332, 0.0535], ["Si", 0.499, 0.3343, 0.0543], ["Si", 0.6677, 0.6674, 0.0539], ["Si", 0.8334, 0.9997, 0.0542], ["Si", 0.6668, 0.1673, 0.0537], ["Si", 0.833, 0.4993, 0.0545], ["Si", 0.0, 0.8335, 0.0544], ["Si", 0.0006, 0.3331, 0.0541], ["C", 0.1667, 0.5, 0.0675], ["C", 0.3333, 0.8333, 0.0675], ["C", 0.1667, 1.0, 0.0675], ["C", 0.3333, 0.3333, 0.0675], ["C", 0.5, 0.6667, 0.0675], ["C", 0.5, 0.1667, 0.0675], ["C", 0.6667, 0.5, 0.0675], ["C", 0.8333, 0.8333, 0.0675], ["C", 0.6667, 1.0, 0.0675], ["C", 0.8333, 0.3333, 0.0675], ["C", 0.0, 0.6667, 0.0675], ["C", 0.0, 0.1667, 0.0675], ["Si", 0.1667, 0.5, 0.1082], ["Si", 0.3333, 0.8333, 0.1082], ["Si", 0.1667, 1.0, 0.1082], ["Si", 0.3333, 0.3333, 0.1082], ["Si", 0.5, 0.6667, 0.1082], ["Si", 0.5, 0.1667, 0.1082], ["Si", 0.6667, 0.5, 0.1082], ["Si", 0.8333, 0.8333, 0.1082], ["Si", 0.6667, 1.0, 0.1082], ["Si", 0.8333, 0.3333, 0.1082], ["Si", 0.0, 0.6667, 0.1082], ["Si", 0.0, 0.1667, 0.1082], ["C", 0.1667, 0.6667, 0.1218], ["C", 0.3333, 0.0, 0.1218], ["C", 0.1667, 0.1667, 0.1218], ["C", 0.3333, 0.5, 0.1218], ["C", 0.5, 0.8333, 0.1218], ["C", 0.5, 0.3333, 0.1218], ["C", 0.6667, 0.6667, 0.1218], ["C", 0.8333, 0.0, 0.1218], ["C", 0.6667, 0.1667, 0.1218], ["C", 0.8333, 0.5, 0.1218], ["C", 0.0, 0.8333, 0.1218], ["C", 0.0, 0.3333, 0.1218], ["Si", 0.1667, 0.6667, 0.1624], ["Si", 0.3333, 0.0, 0.1624], ["Si", 0.1667, 0.1667, 0.1624], ["Si", 0.3333, 0.5, 0.1624], ["Si", 0.5, 0.8333, 0.1624], ["Si", 0.5, 0.3333, 0.1624], ["Si", 0.6667, 0.6667, 0.1624], ["Si", 0.8333, 0.0, 0.1624], ["Si", 0.6667, 0.1667, 0.1624], ["Si", 0.8333, 0.5, 0.1624], ["Si", 0.0, 0.8333, 0.1624], ["Si", 0.0, 0.3333, 0.1624], ["C", 1.0, 0.5, 0.1758], ["C", 0.1667, 0.8333, 0.1758], ["C", 0.0, 0.0, 0.1758], ["C", 0.1667, 0.3333, 0.1758], ["C", 0.3333, 0.6667, 0.1758], ["C", 0.3333, 0.1667, 0.1758], ["C", 0.5, 0.5, 0.1758], ["C", 0.6667, 0.8333, 0.1758], ["C", 0.5, 1.0, 0.1758], ["C", 0.6667, 0.3333, 0.1758], ["C", 0.8333, 0.6667, 0.1758], ["C", 0.8333, 0.1667, 0.1758], ["Si", 1.0, 0.5, 0.2165], ["Si", 0.1667, 0.8333, 0.2165], ["Si", 0.0, 0.0, 0.2165], ["Si", 0.1667, 0.3333, 0.2165], ["Si", 0.3333, 0.6667, 0.2165], ["Si", 0.3333, 0.1667, 0.2165], ["Si", 0.5, 0.5, 0.2165], ["Si", 0.6667, 0.8333, 0.2165], ["Si", 0.5, 1.0, 0.2165], ["Si", 0.6667, 0.3333, 0.2165], ["Si", 0.8333, 0.6667, 0.2165], ["Si", 0.8333, 0.1667, 0.2165], ["C", 0.1667, 0.6667, 0.23], ["C", 0.3333, 0.0, 0.23], ["C", 0.1667, 0.1667, 0.23], ["C", 0.3333, 0.5, 0.23], ["C", 0.5, 0.8333, 0.23], ["C", 0.5, 0.3333, 0.23], ["C", 0.6667, 0.6667, 0.23], ["C", 0.8333, 0.0, 0.23], ["C", 0.6667, 0.1667, 0.23], ["C", 0.8333, 0.5, 0.23], ["C", 0.0, 0.8333, 0.23], ["C", 0.0, 0.3333, 0.23], ["H", 0.1667, 0.6667, 0.253], ["H", 0.3333, 0.0, 0.253], ["H", 0.1667, 0.1667, 0.253], ["H", 0.3333, 0.5, 0.253], ["H", 0.5, 0.8333, 0.253], ["H", 0.5, 0.3333, 0.253], ["H", 0.6667, 0.6667, 0.253], ["H", 0.8333, 0.0, 0.253], ["H", 0.6667, 0.1667, 0.253], ["H", 0.8333, 0.5, 0.253], ["H", 0.0, 0.8333, 0.253], ["H", 0.0, 0.3333, 0.253], ["O", 0.9898, 0.9861, 0.9643], ["Mg", 0.744, 0.7766, 0.8687], ["La", 0.4257, 0.8669, 0.831], ["O", 0.8213, 0.1619, 0.6255], ["O", 0.8893, 0.0033, 0.7451], ["O", 0.8602, 0.6555, 0.9661], ["Mg", 0.9511, 0.3706, 0.8063], ["O", 0.4359, 0.4921, 0.8334], ["Mg", 0.3337, 0.0114, 0.9493], ["O", 0.9318, 0.5536, 0.7385], ["O", 0.9935, 0.0807, 0.6823], ["O", 0.5632, 0.1048, 0.8496], ["O", 0.3322, 0.9347, 0.6914], ["Mg", 0.1845, 0.6571, 0.6381], ["O", 0.9064, 0.9721, 0.8869], ["O", 0.9944, 0.7962, 0.69], ["O", 0.4903, 0.0065, 0.6233], ["Mg", 0.4895, 0.3459, 0.6416], ["O", 0.0432, 0.1145, 0.7991], ["O", 0.9843, 0.7438, 0.899], ["Mg", 0.4958, 0.0958, 0.8891], ["O", 0.0997, 0.8367, 0.7615], ["O", 0.6402, 0.3498, 0.966], ["Mg", 0.822, 0.0168, 0.7074], ["La", 0.8254, 0.7809, 0.9332], ["O", 0.3681, 0.4505, 0.7509], ["O", 0.2884, 0.1584, 0.7617], ["O", 0.753, 0.617, 0.8447], ["O", 0.5612, 0.2979, 0.8994], ["O", 0.2254, 0.5617, 0.6728], ["La", 0.541, 0.3605, 0.8491], ["O", 0.6705, 0.8174, 0.6941], ["Mg", 0.781, 0.5712, 0.8035], ["La", 0.7912, 0.1143, 0.8651], ["O", 0.7777, 0.1811, 0.8001], ["O", 0.506, 0.01, 0.963], ["Mg", 0.5873, 0.6712, 0.8161], ["O", 0.9201, 0.286, 0.9044], ["La", 0.4246, 0.3678, 0.9312], ["Mg", 0.8425, 0.4938, 0.6415], ["O", 0.1853, 0.3394, 0.9641], ["O", 0.0098, 0.3609, 0.8473], ["O", 0.0088, 0.9915, 0.625], ["Mg", 0.3244, 0.5897, 0.7715], ["La", 0.8699, 0.7513, 0.7378], ["Mg", 0.1081, 0.4066, 0.8866], ["La", 0.1781, 0.9893, 0.8028], ["O", 0.1712, 0.8473, 0.9656], ["Mg", 0.0737, 0.6391, 0.7695], ["O", 0.3126, 0.9877, 0.9083], ["O", 0.9594, 0.5602, 0.8055], ["O", 0.006, 0.4971, 0.6231], ["La", 0.7328, 0.2566, 0.9361], ["O", 0.1677, 0.8261, 0.6262], ["O", 0.1706, 0.6081, 0.8903], ["O", 0.5117, 0.5308, 0.9649], ["O", 0.4092, 0.3991, 0.6749], ["La", 0.2019, 0.3271, 0.8298], ["O", 0.8399, 0.1604, 0.9652], ["O", 0.3348, 0.1688, 0.6249], ["O", 0.5001, 0.5098, 0.6227], ["O", 0.1762, 0.8453, 0.8434], ["O", 0.6286, 0.0368, 0.9042], ["La", 0.7438, 0.3534, 0.7167], ["O", 0.6216, 0.7045, 0.9039], ["La", 0.8278, 0.8235, 0.6563], ["O", 0.6059, 0.3751, 0.799], ["O", 0.1701, 0.3413, 0.6245], ["La", 0.0016, 0.6184, 0.8582], ["La", 0.0217, 0.1745, 0.934], ["O", 0.4728, 0.7433, 0.7958], ["La", 0.1422, 0.9953, 0.8802], ["O", 0.1362, 0.4187, 0.7861], ["La", 0.129, 0.2315, 0.7533], ["La", 0.5736, 0.9617, 0.661], ["La", 0.9868, 0.284, 0.6604], ["La", 0.5096, 0.8126, 0.9298], ["O", 0.9055, 0.4629, 0.6786], ["O", 0.2086, 0.2963, 0.8964], ["O", 0.2823, 0.1652, 0.8424], ["Mg", 0.6004, 0.188, 0.7918], ["O", 0.8342, 0.6566, 0.6245], ["O", 0.9701, 0.465, 0.9648], ["O", 0.7549, 0.7255, 0.786], ["O", 0.3194, 0.676, 0.9624], ["Mg", 0.337, 0.501, 0.6443], ["La", 0.784, 0.969, 0.79], ["La", 0.0965, 0.6545, 0.9352], ["O", 0.3533, 0.6715, 0.6224], ["O", 0.7488, 0.1399, 0.6924], ["La", 0.1891, 0.0111, 0.6618], ["O", 0.5648, 0.2035, 0.7494], ["O", 0.4093, 0.9977, 0.7945], ["Mg", 0.4931, 0.3523, 0.7606], ["O", 0.6441, 0.5097, 0.7277], ["O", 0.6738, 0.8392, 0.964], ["O", 0.6605, 0.3435, 0.6256], ["La", 0.119, 0.6626, 0.7026], ["O", 0.6661, 0.8473, 0.6255], ["La", 0.3565, 0.9765, 0.7424], ["O", 0.2546, 0.6924, 0.7465], ["O", 0.676, 0.8696, 0.8396], ["O", 0.3315, 0.1761, 0.9644], ["La", 0.4797, 0.5664, 0.7084]]}, "structure_after_r2scan": {"lattice_angstrom": [[9.228, 5.328, 0.0], [-9.228, 5.328, 0.0], [0.0, 0.0, 46.525]], "sites_fractional": [["Si", 0.0024, 0.4966, 0.5876], ["Si", 0.166, 0.8325, 0.5903], ["Si", 0.0014, 0.9984, 0.5899], ["Si", 0.1671, 0.3324, 0.589], ["Si", 0.341, 0.6685, 0.5876], ["Si", 0.3317, 0.1651, 0.589], ["Si", 0.5016, 0.5031, 0.5878], ["Si", 0.6675, 0.8351, 0.5896], ["Si", 0.4964, 0.0006, 0.5883], ["Si", 0.6643, 0.3309, 0.5895], ["Si", 0.8334, 0.6634, 0.5888], ["Si", 0.8297, 0.1632, 0.5902], ["C", 0.1694, 0.6671, 0.576], ["C", 0.3297, 0.9985, 0.5755], ["C", 0.1661, 0.1655, 0.5759], ["C", 0.3335, 0.4989, 0.5746], ["C", 0.5032, 0.8366, 0.5751], ["C", 0.4996, 0.3329, 0.5757], ["C", 0.6691, 0.6688, 0.5756], ["C", 0.8349, 1.0, 0.5764], ["C", 0.6657, 0.1663, 0.5758], ["C", 0.8335, 0.4969, 0.5757], ["C", 0.9999, 0.8312, 0.5761], ["C", 0.9985, 0.329, 0.5757], ["Si", 0.1673, 0.6672, 0.5351], ["Si", 0.3321, 0.9994, 0.535], ["Si", 0.1664, 0.1663, 0.5352], ["Si", 0.333, 0.4994, 0.5346], ["Si", 0.501, 0.8341, 0.5348], ["Si", 0.4998, 0.3329, 0.535], ["Si", 0.6674, 0.6677, 0.535], ["Si", 0.8337, 0.0001, 0.5354], ["Si", 0.6667, 0.1668, 0.5351], ["Si", 0.833, 0.4991, 0.5349], ["Si", 0.0002, 0.8331, 0.5353], ["Si", 0.9993, 0.3318, 0.535], ["C", 0.1667, 0.5, 0.5215], ["C", 0.3333, 0.8333, 0.5215], ["C", 0.1667, 1.0, 0.5215], ["C", 0.3333, 0.3333, 0.5215], ["C", 0.5, 0.6667, 0.5215], ["C", 0.5, 0.1667, 0.5215], ["C", 0.6667, 0.5, 0.5215], ["C", 0.8333, 0.8333, 0.5215], ["C", 0.6667, 1.0, 0.5215], ["C", 0.8333, 0.3333, 0.5215], ["C", 0.0, 0.6667, 0.5215], ["C", 0.0, 0.1667, 0.5215], ["Si", 0.1667, 0.5, 0.4808], ["Si", 0.3333, 0.8333, 0.4808], ["Si", 0.1667, 1.0, 0.4808], ["Si", 0.3333, 0.3333, 0.4808], ["Si", 0.5, 0.6667, 0.4808], ["Si", 0.5, 0.1667, 0.4808], ["Si", 0.6667, 0.5, 0.4808], ["Si", 0.8333, 0.8333, 0.4808], ["Si", 0.6667, 1.0, 0.4808], ["Si", 0.8333, 0.3333, 0.4808], ["Si", 0.0, 0.6667, 0.4808], ["Si", 0.0, 0.1667, 0.4808], ["C", 0.1667, 0.6667, 0.4672], ["C", 0.3333, 0.0, 0.4672], ["C", 0.1667, 0.1667, 0.4672], ["C", 0.3333, 0.5, 0.4672], ["C", 0.5, 0.8333, 0.4672], ["C", 0.5, 0.3333, 0.4672], ["C", 0.6667, 0.6667, 0.4672], ["C", 0.8333, 0.0, 0.4672], ["C", 0.6667, 0.1667, 0.4672], ["C", 0.8333, 0.5, 0.4672], ["C", 0.0, 0.8333, 0.4672], ["C", 0.0, 0.3333, 0.4672], ["Si", 0.1667, 0.6667, 0.4267], ["Si", 0.3333, 0.0, 0.4267], ["Si", 0.1667, 0.1667, 0.4267], ["Si", 0.3333, 0.5, 0.4267], ["Si", 0.5, 0.8333, 0.4267], ["Si", 0.5, 0.3333, 0.4267], ["Si", 0.6667, 0.6667, 0.4267], ["Si", 0.8333, 0.0, 0.4267], ["Si", 0.6667, 0.1667, 0.4267], ["Si", 0.8333, 0.5, 0.4267], ["Si", 0.0, 0.8333, 0.4267], ["Si", 0.0, 0.3333, 0.4267], ["C", 1.0, 0.5, 0.4133], ["C", 0.1667, 0.8333, 0.4133], ["C", 0.0, 0.0, 0.4133], ["C", 0.1667, 0.3333, 0.4133], ["C", 0.3333, 0.6667, 0.4133], ["C", 0.3333, 0.1667, 0.4133], ["C", 0.5, 0.5, 0.4133], ["C", 0.6667, 0.8333, 0.4133], ["C", 0.5, 1.0, 0.4133], ["C", 0.6667, 0.3333, 0.4133], ["C", 0.8333, 0.6667, 0.4133], ["C", 0.8333, 0.1667, 0.4133], ["Si", 1.0, 0.5, 0.3725], ["Si", 0.1667, 0.8333, 0.3725], ["Si", 0.0, 0.0, 0.3725], ["Si", 0.1667, 0.3333, 0.3725], ["Si", 0.3333, 0.6667, 0.3725], ["Si", 0.3333, 0.1667, 0.3725], ["Si", 0.5, 0.5, 0.3725], ["Si", 0.6667, 0.8333, 0.3725], ["Si", 0.5, 1.0, 0.3725], ["Si", 0.6667, 0.3333, 0.3725], ["Si", 0.8333, 0.6667, 0.3725], ["Si", 0.8333, 0.1667, 0.3725], ["C", 0.1667, 0.6667, 0.359], ["C", 0.3333, 0.0, 0.359], ["C", 0.1667, 0.1667, 0.359], ["C", 0.3333, 0.5, 0.359], ["C", 0.5, 0.8333, 0.359], ["C", 0.5, 0.3333, 0.359], ["C", 0.6667, 0.6667, 0.359], ["C", 0.8333, 0.0, 0.359], ["C", 0.6667, 0.1667, 0.359], ["C", 0.8333, 0.5, 0.359], ["C", 0.0, 0.8333, 0.359], ["C", 0.0, 0.3333, 0.359], ["H", 0.1667, 0.6667, 0.336], ["H", 0.3333, 0.0, 0.336], ["H", 0.1667, 0.1667, 0.336], ["H", 0.3333, 0.5, 0.336], ["H", 0.5, 0.8333, 0.336], ["H", 0.5, 0.3333, 0.336], ["H", 0.6667, 0.6667, 0.336], ["H", 0.8333, 0.0, 0.336], ["H", 0.6667, 0.1667, 0.336], ["H", 0.8333, 0.5, 0.336], ["H", 0.0, 0.8333, 0.336], ["H", 0.0, 0.3333, 0.336], ["Si", 0.9899, 0.4887, 0.0001], ["Si", 0.1653, 0.8345, 0.0009], ["Si", 0.9976, 0.9954, 0.0002], ["Si", 0.1712, 0.3374, 0.9999], ["Si", 0.3277, 0.6665, 0.9986], ["Si", 0.3316, 0.1715, 0.9998], ["Si", 0.502, 0.5078, 0.9999], ["Si", 0.6681, 0.8336, 0.9997], ["Si", 0.5032, 0.0018, 0.999], ["Si", 0.6598, 0.3381, 0.0002], ["Si", 0.8383, 0.6631, 0.0008], ["Si", 0.8367, 0.1645, 0.001], ["C", 0.1604, 0.6631, 0.0125], ["C", 0.3357, 0.0032, 0.0126], ["C", 0.1641, 0.1659, 0.013], ["C", 0.3343, 0.5047, 0.0133], ["C", 0.4988, 0.8328, 0.0123], ["C", 0.4953, 0.3366, 0.0138], ["C", 0.6714, 0.669, 0.0132], ["C", 0.8326, 0.9976, 0.014], ["C", 0.6681, 0.1698, 0.0123], ["C", 0.8298, 0.4957, 0.0145], ["C", 0.0004, 0.833, 0.0143], ["C", 0.0019, 0.3314, 0.0139], ["Si", 0.1652, 0.6654, 0.0537], ["Si", 0.334, 0.0009, 0.0537], ["Si", 0.1661, 0.1664, 0.0539], ["Si", 0.3335, 0.5011, 0.0539], ["Si", 0.4996, 0.833, 0.0535], ["Si", 0.4989, 0.334, 0.0541], ["Si", 0.6677, 0.6671, 0.0539], ["Si", 0.8332, 0.9992, 0.0543], ["Si", 0.6669, 0.1673, 0.0536], ["Si", 0.8326, 0.499, 0.0545], ["Si", 0.9999, 0.8333, 0.0544], ["Si", 0.0006, 0.3331, 0.0542], ["C", 0.1667, 0.5, 0.0675], ["C", 0.3333, 0.8333, 0.0675], ["C", 0.1667, 1.0, 0.0675], ["C", 0.3333, 0.3333, 0.0675], ["C", 0.5, 0.6667, 0.0675], ["C", 0.5, 0.1667, 0.0675], ["C", 0.6667, 0.5, 0.0675], ["C", 0.8333, 0.8333, 0.0675], ["C", 0.6667, 1.0, 0.0675], ["C", 0.8333, 0.3333, 0.0675], ["C", 0.0, 0.6667, 0.0675], ["C", 0.0, 0.1667, 0.0675], ["Si", 0.1667, 0.5, 0.1082], ["Si", 0.3333, 0.8333, 0.1082], ["Si", 0.1667, 1.0, 0.1082], ["Si", 0.3333, 0.3333, 0.1082], ["Si", 0.5, 0.6667, 0.1082], ["Si", 0.5, 0.1667, 0.1082], ["Si", 0.6667, 0.5, 0.1082], ["Si", 0.8333, 0.8333, 0.1082], ["Si", 0.6667, 1.0, 0.1082], ["Si", 0.8333, 0.3333, 0.1082], ["Si", 0.0, 0.6667, 0.1082], ["Si", 0.0, 0.1667, 0.1082], ["C", 0.1667, 0.6667, 0.1218], ["C", 0.3333, 0.0, 0.1218], ["C", 0.1667, 0.1667, 0.1218], ["C", 0.3333, 0.5, 0.1218], ["C", 0.5, 0.8333, 0.1218], ["C", 0.5, 0.3333, 0.1218], ["C", 0.6667, 0.6667, 0.1218], ["C", 0.8333, 0.0, 0.1218], ["C", 0.6667, 0.1667, 0.1218], ["C", 0.8333, 0.5, 0.1218], ["C", 0.0, 0.8333, 0.1218], ["C", 0.0, 0.3333, 0.1218], ["Si", 0.1667, 0.6667, 0.1624], ["Si", 0.3333, 0.0, 0.1624], ["Si", 0.1667, 0.1667, 0.1624], ["Si", 0.3333, 0.5, 0.1624], ["Si", 0.5, 0.8333, 0.1624], ["Si", 0.5, 0.3333, 0.1624], ["Si", 0.6667, 0.6667, 0.1624], ["Si", 0.8333, 0.0, 0.1624], ["Si", 0.6667, 0.1667, 0.1624], ["Si", 0.8333, 0.5, 0.1624], ["Si", 0.0, 0.8333, 0.1624], ["Si", 0.0, 0.3333, 0.1624], ["C", 1.0, 0.5, 0.1758], ["C", 0.1667, 0.8333, 0.1758], ["C", 0.0, 0.0, 0.1758], ["C", 0.1667, 0.3333, 0.1758], ["C", 0.3333, 0.6667, 0.1758], ["C", 0.3333, 0.1667, 0.1758], ["C", 0.5, 0.5, 0.1758], ["C", 0.6667, 0.8333, 0.1758], ["C", 0.5, 1.0, 0.1758], ["C", 0.6667, 0.3333, 0.1758], ["C", 0.8333, 0.6667, 0.1758], ["C", 0.8333, 0.1667, 0.1758], ["Si", 1.0, 0.5, 0.2165], ["Si", 0.1667, 0.8333, 0.2165], ["Si", 0.0, 0.0, 0.2165], ["Si", 0.1667, 0.3333, 0.2165], ["Si", 0.3333, 0.6667, 0.2165], ["Si", 0.3333, 0.1667, 0.2165], ["Si", 0.5, 0.5, 0.2165], ["Si", 0.6667, 0.8333, 0.2165], ["Si", 0.5, 1.0, 0.2165], ["Si", 0.6667, 0.3333, 0.2165], ["Si", 0.8333, 0.6667, 0.2165], ["Si", 0.8333, 0.1667, 0.2165], ["C", 0.1667, 0.6667, 0.23], ["C", 0.3333, 0.0, 0.23], ["C", 0.1667, 0.1667, 0.23], ["C", 0.3333, 0.5, 0.23], ["C", 0.5, 0.8333, 0.23], ["C", 0.5, 0.3333, 0.23], ["C", 0.6667, 0.6667, 0.23], ["C", 0.8333, 0.0, 0.23], ["C", 0.6667, 0.1667, 0.23], ["C", 0.8333, 0.5, 0.23], ["C", 0.0, 0.8333, 0.23], ["C", 0.0, 0.3333, 0.23], ["H", 0.1667, 0.6667, 0.253], ["H", 0.3333, 0.0, 0.253], ["H", 0.1667, 0.1667, 0.253], ["H", 0.3333, 0.5, 0.253], ["H", 0.5, 0.8333, 0.253], ["H", 0.5, 0.3333, 0.253], ["H", 0.6667, 0.6667, 0.253], ["H", 0.8333, 0.0, 0.253], ["H", 0.6667, 0.1667, 0.253], ["H", 0.8333, 0.5, 0.253], ["H", 0.0, 0.8333, 0.253], ["H", 0.0, 0.3333, 0.253], ["O", 0.9888, 0.9816, 0.9647], ["Mg", 0.735, 0.7512, 0.8691], ["La", 0.4277, 0.8618, 0.8312], ["O", 0.8183, 0.1571, 0.6257], ["O", 0.8921, 0.9969, 0.7461], ["O", 0.8608, 0.6556, 0.9662], ["Mg", 0.9527, 0.3616, 0.8067], ["O", 0.4426, 0.4822, 0.8342], ["Mg", 0.3336, 0.0092, 0.9496], ["O", 0.9304, 0.5423, 0.7384], ["O", 0.0079, 0.0874, 0.6833], ["O", 0.5682, 0.0995, 0.85], ["O", 0.3137, 0.9259, 0.6922], ["Mg", 0.1862, 0.6585, 0.6381], ["O", 0.8999, 0.9562, 0.8878], ["O", 0.9832, 0.7835, 0.6909], ["O", 0.4871, 0.0052, 0.6231], ["Mg", 0.4912, 0.3434, 0.6406], ["O", 0.0447, 0.1043, 0.8015], ["O", 0.9821, 0.7348, 0.8993], ["Mg", 0.4951, 0.0855, 0.8894], ["O", 0.0948, 0.831, 0.7617], ["O", 0.6404, 0.3463, 0.9654], ["Mg", 0.8317, 0.0127, 0.7078], ["La", 0.8246, 0.7788, 0.9334], ["O", 0.3666, 0.4457, 0.7503], ["O", 0.292, 0.1551, 0.7626], ["O", 0.7617, 0.599, 0.8462], ["O", 0.566, 0.2897, 0.8994], ["O", 0.2235, 0.5526, 0.6732], ["La", 0.5464, 0.346, 0.8487], ["O", 0.6876, 0.8038, 0.6967], ["Mg", 0.7814, 0.5621, 0.804], ["La", 0.7914, 0.0972, 0.8674], ["O", 0.7812, 0.1733, 0.7982], ["O", 0.506, 0.0063, 0.9631], ["Mg", 0.5793, 0.6607, 0.8149], ["O", 0.9152, 0.271, 0.9055], ["La", 0.4393, 0.3727, 0.9303], ["Mg", 0.8424, 0.4875, 0.6409], ["O", 0.1857, 0.344, 0.9648], ["O", 0.0083, 0.3509, 0.848], ["O", 0.0071, 0.9908, 0.6251], ["Mg", 0.3169, 0.5797, 0.771], ["La", 0.8602, 0.7405, 0.7371], ["Mg", 0.1025, 0.3966, 0.8874], ["La", 0.1844, 0.9847, 0.8031], ["O", 0.1709, 0.845, 0.9656], ["Mg", 0.0702, 0.6353, 0.7694], ["O", 0.3107, 0.9842, 0.9086], ["O", 0.961, 0.5518, 0.8055], ["O", 0.0086, 0.4958, 0.6231], ["La", 0.7265, 0.2379, 0.9377], ["O", 0.1656, 0.8254, 0.6263], ["O", 0.1694, 0.5988, 0.8917], ["O", 0.5095, 0.5283, 0.965], ["O", 0.4083, 0.3877, 0.6743], ["La", 0.2069, 0.3214, 0.8316], ["O", 0.8453, 0.1563, 0.9659], ["O", 0.334, 0.1675, 0.6245], ["O", 0.5006, 0.508, 0.6227], ["O", 0.1769, 0.8378, 0.8435], ["O", 0.6204, 0.0161, 0.9043], ["La", 0.7427, 0.3444, 0.7161], ["O", 0.6118, 0.6759, 0.9048], ["La", 0.833, 0.8151, 0.656], ["O", 0.6086, 0.3654, 0.7981], ["O", 0.1704, 0.3388, 0.6242], ["La", 0.0017, 0.6106, 0.8586], ["La", 0.0326, 0.1757, 0.9357], ["O", 0.4583, 0.7273, 0.7967], ["La", 0.1412, 0.9873, 0.8807], ["O", 0.1373, 0.4066, 0.787], ["La", 0.1292, 0.2233, 0.7546], ["La", 0.5951, 0.9697, 0.657], ["La", 0.9927, 0.2843, 0.6601], ["La", 0.5011, 0.7919, 0.9306], ["O", 0.9035, 0.4559, 0.6782], ["O", 0.2066, 0.2866, 0.8953], ["O", 0.2878, 0.1583, 0.8428], ["Mg", 0.6037, 0.1797, 0.79], ["O", 0.8321, 0.6502, 0.6243], ["O", 0.9661, 0.4598, 0.9651], ["O", 0.7487, 0.7133, 0.7866], ["O", 0.3158, 0.6726, 0.9631], ["Mg", 0.3373, 0.4985, 0.6437], ["La", 0.7927, 0.9638, 0.7915], ["La", 0.092, 0.6489, 0.9361], ["O", 0.3536, 0.67, 0.6226], ["O", 0.7575, 0.1354, 0.6923], ["La", 0.1927, 0.0182, 0.6615], ["O", 0.5637, 0.191, 0.748], ["O", 0.4123, 0.9907, 0.7942], ["Mg", 0.4952, 0.3459, 0.7601], ["O", 0.6389, 0.4962, 0.728], ["O", 0.6723, 0.8357, 0.9641], ["O", 0.6606, 0.3384, 0.6253], ["La", 0.1153, 0.658, 0.7022], ["O", 0.6689, 0.8421, 0.6253], ["La", 0.3518, 0.9669, 0.7422], ["O", 0.2501, 0.686, 0.7463], ["O", 0.6743, 0.8518, 0.8399], ["O", 0.3305, 0.1761, 0.9638], ["La", 0.476, 0.5559, 0.7076]]}, "definitions": "The barrier for holes is the channel's valence edge less the insulator's, and that for electrons is the insulator's conduction edge less the channel's. By our own rule, the glass's valence edge passes over one filled level for every 20 anions, which in oxides usually puts it 0.2 to 0.7 eV under the highest, and with nitrogen can put it further. Its conduction edge passes over up to as many empty levels that are spread over fewer than ten atoms.", "run_times": ["r²SCAN and HSE06 on the channel's crystal (8 atoms): 8 s on 16 vCPUs (Intel Xeon).", "melt, quench and vibrations of the glass with PET-MAD, 6 runs (99 atoms): 1,630 to 2,164 s each on 4 vCPUs (AMD EPYC).", "r²SCAN relaxation of the glass in the DFT code, 6 runs (99 atoms): 138 to 864 s each on 16 vCPUs (AMD EPYC, Intel Xeon).", "levels of the glass in the DFT code, once with HSE06 and twice with dielectric-dependent PBE0, 6 runs (99 atoms): 284 to 482 s each on 16 vCPUs (AMD EPYC, Intel Xeon).", "melt and quench of the insulator on the channel with PET-MAD, 10 runs (272 atoms): 748 to 1,595 s each on 16 vCPUs (AMD EPYC, Intel Xeon).", "r²SCAN relaxation of the stack in the DFT code, 10 runs (368 atoms): 247 to 835 s each on 16 vCPUs (AMD EPYC, Intel Xeon)."]}